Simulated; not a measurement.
{"fragment": "C", "formula": "C", "face": "IrSi(011)", "about": "Part of a network of reactions for the thermal atomic layer deposition of IrSi on itself. The slab was cut from the crystal at rev-vdW-DF2's lattice (a = 5.556, b = 3.295, c = 6.265 Å), and is 7.4 Å thick, with its lowest 50% of atoms held and Si outermost. In rev-vdW-DF2 it had the lowest surface energy, by only 1 to 3%, of 38 endings of 9 low-index faces that aren't polar, each in its smallest cell, at chemical potentials midway between those of the film's equilibria with its two neighbouring solids. In rev-vdW-DF2's tests of this slab with Cl, CO and an adatom, a finer k-mesh than the energies' moved an energy of adsorption by up to 0.03 eV (1.6%), and more held layers by 0.07 eV (4.1%), where the percentages are of those energies' mean size.", "method": "Plane-wave PAW DFT. rev-vdW-DF2 made the structures and vibrations, from starts that learned potentials proposed, and r²SCAN+rVV10, optB88-vdW and RPBE are single points on those structures. optB88-vdW is close kin to rev-vdW-DF2, so their agreement shows little, and RPBE has no dispersion, so it binds large fragments too weakly. A star marks what is adsorbed. Each fragment is alone in its cell on a clean face, where a film that grows is crowded and rough. Energies are electronic, with no zero-point energy unless they say so. The slab is Ir48Si48, with its lowest 48 atoms held, in a cell of 1.57 nm² by 22.5 Å, with a dipole correction. Its k-mesh is 2×2 shifted for structures and 2×2 shifted for energies, which are extrapolated from a Gaussian smearing of 0.2 eV. Each energy had a search for lower electronic states. rev-vdW-DF2's also tested for a magnet, and the other methods have spin only where it found one. Free molecules and solids were relaxed in rev-vdW-DF2 too, in cells and meshes of their own, and each method has one cutoff for them and the slab. Atoms count as bonded within 1.22 times the sum of their covalent radii plus 0.1 Å, and hollows of different stacking aren't told apart. Wavenumbers are with the slab held still, so by the reduced mass the stretch of a bond to one of its atoms is too low, by up to about half where that atom is much the lighter.", "search": "The learned potential PET-MAD relaxed 32 starts, which were made by docking it at random sites. Another learned potential relaxed 48 more starts. DFT relaxed 2 of the proposed structures.", "known_errors": ["Against 9 binding energies of H, O and small molecules on Ru, Rh and Ir, derived from measurements, the mean absolute error was 0.33 eV (29% of the mean size) in rev-vdW-DF2, 0.49 (43%) in r²SCAN+rVV10, 0.33 (29%) in optB88-vdW and 0.29 (25%) in RPBE. In rev-vdW-DF2, all of them were too strong. RPBE's error is mostly that of NH₃ and two alkanes, which it binds too weakly or not at all. In rev-vdW-DF2, 7 differences between them of over 0.2 eV (0.61 on average) were 25% off, and 100% had the right sign. So rev-vdW-DF2 missed our pass mark (0.2 eV and 25%, with differences under 50% off and 85% right in sign). Trends between faces are barely tested. No measured case had a halogen, a precursor or a large ligand, or was on Mo or a compound.", "A random 75 early fragments were searched again, about three times as hard and from another seed. In rev-vdW-DF2 that found a state over 0.1 eV lower (3% of a mean formation energy) in 6 of them, by at most 0.8 eV. The larger ones among them had had about 50 to 65 starts on PET-MAD, where later ones have 112."], "formation_energy_eV": {"reaction": "CH4(g) → C* + 2 H2(g)", "rev-vdW-DF2": 2.89, "r²SCAN+rVV10": 2.95, "optB88-vdW": 2.98, "RPBE": 3.12, "range": "0.23 eV, 8% of their mean size (0.09 eV without RPBE)", "signs": "agree"}, "in_rev-vdW-DF2": {"bonded": "C to 2 Ir and 2 Si", "bonds_to_the_slab_Å": {"C1–Si(s)": [1.85, 1.86], "C1–Ir(s)": [2.17, 2.18]}, "bader_charge_e": -1.6, "work_function_eV": {"clean": 4.95, "with_it": 5.01}, "d_band_centre_of_the_bonded_atoms_when_clean_eV": -2.11, "largest_move_of_a_slab_atom_Å": 0.24, "wavenumbers_cm-1": "295 495 751", "poses_and_their_eV_above_it_on_the_structures_mesh": [["C to 2 Ir and 2 Si", 0.0], ["C to 2 Ir and 1 Si", 0.12]], "structure_Å": "C1 0.00 0.00 0.75; Ir(s) -0.89 0.88 -1.02; Ir(s) 1.11 -1.07 -0.79; Si(s) -1.16 -1.33 0.21; Si(s) 1.27 1.24 0.21"}, "run_times": ["a search for a fragment's poses with the learned potential PET-MAD (97 atoms): 52 s on 16 vCPUs (AMD EPYC).", "relaxations with a learned potential, and not DFT (97 atoms): 3 s on one shared H100.", "rev-vdW-DF2 relaxation of a slab, 3 runs (96 to 97 atoms): 55 to 388 s each on 16 vCPUs (AMD EPYC, Intel Xeon).", "rev-vdW-DF2 single point on a slab, with a search for lower electronic states, 3 runs (96 to 97 atoms): 24 to 241 s each on 16 vCPUs (AMD EPYC).", "r²SCAN+rVV10 single point on a slab, with a search for lower electronic states, 2 runs (96 to 97 atoms): 113 to 126 s each on 16 vCPUs (AMD EPYC).", "optB88-vdW single point on a slab, with a search for lower electronic states, 2 runs (96 to 97 atoms): 24 to 31 s each on 16 vCPUs (AMD EPYC).", "RPBE single point on a slab, with a search for lower electronic states, 2 runs (96 to 97 atoms): 22 to 33 s each on 16 vCPUs (AMD EPYC).", "rev-vdW-DF2 force constants of an adsorbate by finite differences in the DFT code (97 atoms): 171 s on 16 vCPUs (Intel Xeon)."]}